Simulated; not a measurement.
{"film": "Ru", "face": "Ru(10-11)", "precursor": "Ru(acac)3", "co_reactants": ["O3", "H2"], "abbreviations": {"Hacac": "acetylacetone (enol), C5H8O2", "acac": "acetylacetonate, C5H7O2"}, "about": "A calculated cycle of thermal atomic layer deposition (ALD), in growth on one face of the film itself, so it says nothing of nucleation on another material. Its values are calculated, and use a measurement only where they say so. The precursor and the process may never have been tried, and volatility wasn't calculated. * marks an adsorbed species, (g) a gas and (s) a solid. Formulas show which atoms are joined, and no multiple bonds.", "caveat": "In rev-vdW-DF2's tests of this slab with Cl, CO and an adatom, a finer k-mesh than the energies' moved an energy of adsorption by up to 0.02 eV (1.0%), a wider cell (where the site was the same) by 0.008 eV (0.4%), and more held layers by 0.09 eV (4.8%), where the percentages are of those energies' mean size.", "series": ["Thermal ALD on Ru(10-11) with O3 and then H2, in which the metal's precursor changes", "Thermal ALD on Ru(10-11) from Ru(acac)3, in which the co-reactant changes", "Thermal ALD from Ru(acac)3 and O3 and then H2, in which the film or its face changes"], "conditions": "Ru(acac)3 at 10 Pa for 2 s, then O3 at 100 Pa for 10 s, then H2 at 100 Pa for 10 s, each followed by 5 s in vacuum.", "method": {"slab": "The slab was cut from the crystal at rev-vdW-DF2's lattice (a = 2.711, c = 4.276 Å), and is 6.5 Å thick, with its lowest 50% of atoms held. In rev-vdW-DF2 its surface energy is 10% above that of the lowest face that was tried, (0001).", "dft": "Plane-wave PAW DFT in our DFT code. Each adsorbed fragment and each step was calculated alone on a slab about 11 to 14 Å wide. Learned potentials proposed poses and paths, and rev-vdW-DF2 gave the structures and the adsorbates' harmonic vibrations. r²SCAN+rVV10, optB88-vdW and RPBE are single points on those. optB88-vdW is close kin to rev-vdW-DF2, so their agreement shows little. RPBE has no dispersion, and can leave a molecule unbound on those structures, which acts as a false barrier to its landing, so its kinetics means little for bulky precursors.", "network": "The steps were listed by rule: the loss of each ligand, the scissions of small fragments, chosen transfers of H and of ligands, and the ways to volatile products. A step outside that list may be faster. A metal complex or silane that any of our cycles doses is taken only in the pose in which it lands, even where a step makes it on the face. Some have a form that is lower by 0.2 to about 2 eV, so such a step can be far too slow. A larger ligand breaks down only by the one or two routes that a rough search with the learned potential PET-MAD found easiest, and takes H in one order. That choice matters: for one Ru precursor, adding other cycles' carbon fragments cut the growth 7 to 600 times, and the precursor's own deposition thousands of times.", "rates": "Harmonic transition-state theory, on the adsorbates' own modes less a saddle's lowest, with those under 50 cm⁻¹ raised to that, and ideal gases with their full entropy. There's no tunnelling, and equivalent paths count once. Diffusion and a molecule's landing in its adsorbed state are assumed to have no barrier. An atom joins or leaves a solid, with no barrier, as a bare adatom. On a flat face a lone one usually lies well above the solid, so the last ligand may leave more easily at a real step or island. A metal atom can also do so with one of the face's O, as at a kink, and in a further run with one halogen. Either can give etching, which may or may not be real. Where DFT's layers of a compound film's own elements, or of Al or Zn, gather into islands, atoms also pass straight between those and the solids, which can speed etching as well as growth, though a step's values are a lone adatom's. Other atoms first have to leave theirs.", "simulation": "Our own mean-field rate equations, with 15 sites a nm² and nothing fitted to measurements, ran from the clean face for up to 100 cycles. Residues can go on building up for thousands, so even a growth that isn't marked as still changing may later fall, or stop. By-products never return, one with a metal, Si or B but no C or H leaves no faster than its vapour pressure in that functional allows (where it isn't also a reactant, and the calculated solids and 100 Pa of O2 can make it up; RPBE's is often many powers of ten above the others', and can give false etching), and the face keeps its structure. In a cycle, residues stay on top and block the face, and a solid that their chemical potentials favour is only noted. The precursor was also run by itself, on the steps that all its cycles on this face share, and once more with its metal's carbides, nitrides, oxides and phosphides free to grow and one atomic layer of the film within reach. Any carbon of its own can also become graphite, with no barrier, in a third such run, and in no other. In those three its own O, and its N except on a nitride, are crowded as its other fragments are. No other solid has a surface of its own, so the model can miss the growth of an oxide that ends a real window. The cycles ended sooner only where they repeated exactly, or were very slow to integrate. Any others are marked as still changing if their deposit varied by over 5% plus 0.005 atoms a nm² in the last 30, unless they swing. A swing's mean can depend on the time steps. Bare foreign adatoms that are under 1e-20 a site name no solid, unless the face also holds islands of them, or bare carbon chains.", "crowding": "A fragment's binding weakens as in DFT's layers of it, or of one with the same two or more atoms other than H, and steeply beyond the densest, which a small cell can make too sharp for a large ligand. Any other, and NH3, is raised by the layer's spreading pressure times its van der Waals footprint, and if it's volatile by at most its binding. Any attraction in DFT's layers is left out, unless single atoms gather into islands. A gas with a calculated vapour pressure counts as volatile above 1e-4 Pa, a sharp switch that can itself start or stop the growth. Only this cycle's own layers lend their curves, so another cycle on this face may crowd the same fragment differently. A molecule that may lie on top of the layer takes almost no room, so one that evaporates slowly can pile up past a layer. A metal complex's saddle is raised as its reactants are, and any other by the mean of its two sides. There are no hydrogen bonds between unlike species, so NH3 and H2O are hindered too much. In 5678 of our rev-vdW-DF2 calculations of a fragment or a saddle in a layer of another, made after this rule was chosen, the mean rise was 0.52 eV, and 0.80 eV by this rule, whose mean error was 0.50 eV (77% of the rises' mean size). 40% of those layers were of O, CO, Cl or F, and 75% on pure metals. A full layer can jam, since a step's products need their whole size in it, which can give a false lack of growth. Growth can be very sensitive to those sizes: making one residue 7% smaller cut one cycle's a hundredfold, and giving fragments that differ only in H their own sizes, in place of one, moved some onsets by over 200 K, in several functionals alike. The model also assumes that H crowds only H, that bare metal atoms crowd only each other, that a co-reactant's own O, N, halogen, Si, B, Al or Zn species crowd only each other (but for O beside a halide or oxide precursor), and that all the rest crowd each other. In DFT's layers those groups do crowd each other. The assumption stands in for a real layer's defects and for reactions on top of it, so the groups' amounts can add up to more than a real face holds. One further run has a single group. Where a layer was calculated in two cells, and its lone fragment binds more strongly in the wider one than in the narrower, that gain is left out, as is any smaller repulsion. Here an adsorbed metal atom with two or more O and nothing else is crowded as those O are, since by its footprint it would take the place of a layer of O. DFT's few cells of such oxides among O crowd them less than that, so their escape may be underestimated."}, "checks_against_measurements": ["This model missed our pass mark against published processes (70% of each outcome right, and temperatures within 50 K, better than guessing their median and 75% in order). So did an earlier version, whose cases guided its changes. It ran at its own doses, on flat faces, and is fitted to no case, but wasn't built blind to any. Growth counted, self-limited or not, at any temperature that the paper tried, unless one foreign solid stayed favoured. The figures are rev-vdW-DF2's. Its new cases are too few for a pass. Of 6 processes that grew the metal, it grew it in 3, but all of those are just old cases with one more dose. In 6 that grew an oxide or a nitride, it grew no metal, but nothing else either. For 7 precursors, its temperatures of decomposition were a mean 219 K from the published ones (42% of the absolute temperature; +162 K with its sign), or 120 K (23%; +40 K) if their carbon can become graphite, against 85 K for guessing their median. Many of the published ones are only upper bounds, and one is disputed. On the old cases, which are no test of the changes, it grew the metal in 19 of the 24 that did (RPBE in 4, and rev-vdW-DF2 in 2 if every adsorbate crowds every other), and wrongly in 3 of the 11 that didn't. It was off by 78 K (16%; +58 K) in 18 lowest reported temperatures of growth, against 47 K for guessing, and by 267 K (50%; +255 K) in 8 of decomposition, or 126 K (24%; +37 K) with graphite, against 86 K. Temperatures outside 50 to 650 °C count as those ends, and without graphite 9 of the 15 precursors didn't decompose below 650 °C. Most of the processes that grew the metal burn the ligands of Ru, Rh or Ir, and none confirms the model's growth from a chloride, or of a silicide or an aluminide.", "The model also missed our pass mark on published processes for Co, Cu, Ni, Pt, W and four nitrides, with no silicide or aluminide among them. They were listed beforehand, but the model was then changed after runs on closely related cycles, and a few weren't calculated. In rev-vdW-DF2 it grew the metal in 13 of 15 that did (7 if every adsorbate crowds every other, and 4 in RPBE), though two of those were only a Cu precursor's own decomposition. The count stayed at 13 until more of nitrogen's steps were added, which made it 14, but that came after these results had been seen, so the gain is no test. It grew the metal in just 2 of 12 more that had been set aside as poorer tests. It grew a conducting nitride in 2 of 10 that did, and only from 450 °C. Of 28 that gave an oxide, another nitride or nothing, it wrongly grew the conductor in 11 (4 with that crowding), and nothing in 14. With O₂ or O₃ as the only co-reactant, all 12 processes of Co, Cu, Ni and W really gave oxides, but it gave the metal in 7. It was off by a mean 122 K (23% of the absolute temperature; +89 K with its sign) in 11 lowest reported temperatures of growth, most of all on the nitrides, against 79 K for guessing their median. In 11 temperatures of decomposition, many only bounds and none on Cu or Ni, it was off by 264 K (51%; +264 K), or 135 K (26%; +84 K) with graphite, against 66 K. Those figures count as 650 °C the 2 that didn't grow below that, and the 7 that didn't decompose (1 with graphite).", "Against the tabulated enthalpies of 26 whole reactions of 12 precursors (halides, carbonyls and RuO₄), for each molecule of precursor, the mean absolute error was 1.57 eV (47% of the mean size) in rev-vdW-DF2, 1.59 (47%) in r²SCAN+rVV10, 1.94 (57%) in optB88-vdW and 1.76 (52%) in RPBE. Every one was too far uphill in every method, so the methods' spread doesn't show this error. VASP repeated three of them in all but RPBE, and was a further 0.05 to 0.36 eV uphill (2% to 13% of the error). In rev-vdW-DF2, 93 differences between them of over 0.3 eV (5.1 on average) were 15% off, and 95% had the right sign. So rev-vdW-DF2 missed our pass mark (0.5 eV and 15%). For 3 that burn two precursors' ligands, the mean absolute error was 5.53 eV (8.9% of the mean size) in rev-vdW-DF2, 4.46 (7.1%) in r²SCAN+rVV10, 5.67 (9.1%) in optB88-vdW and 4.88 (7.8%) in RPBE. So rev-vdW-DF2 missed our pass mark (the same).", "Against 15 barriers of small molecules on Ru, Rh, Ir and NiAl, derived from measurements (three are those of functionals that match molecular beams, one of them RPBE), the mean absolute error was 0.41 eV (46% of the mean size) in rev-vdW-DF2, 0.50 (55%) in r²SCAN+rVV10, 0.35 (39%) in optB88-vdW and 0.16 (18%) in RPBE. On average rev-vdW-DF2 put the 7 from the gas 0.56 eV (77%) too low, the 5 splittings on the surface 0.29 eV (31%) too low and the 3 recombinations 0.28 eV (22%) too high. In rev-vdW-DF2, 29 differences between them of over 0.2 eV (0.87 on average) were 58% off, and 86% had the right sign. So rev-vdW-DF2 missed our pass mark (0.2 eV and 25%, with differences under 50% off and 85% right in sign). RPBE met it. Trends between faces are barely tested. No measured case had a halogen, a precursor or a large ligand, or was on Mo or a silicide.", "Against 9 binding energies of H, O and small molecules on Ru, Rh and Ir, derived from measurements, the mean absolute error was 0.33 eV (29% of the mean size) in rev-vdW-DF2, 0.49 (43%) in r²SCAN+rVV10, 0.33 (29%) in optB88-vdW and 0.29 (25%) in RPBE. In rev-vdW-DF2, all of them were too strong. RPBE's error is mostly that of NH₃ and two alkanes, which it binds too weakly or not at all. In rev-vdW-DF2, 7 differences between them of over 0.2 eV (0.61 on average) were 25% off, and 100% had the right sign. So rev-vdW-DF2 missed our pass mark (0.2 eV and 25%, with differences under 50% off and 85% right in sign). Trends between faces are barely tested. No measured case had a halogen, a precursor or a large ligand, or was on Mo or a compound."], "this_network": {"fragments": 85, "steps": {"with a saddle": 146, "with no saddle on their lowest proposed path": 3, "with an estimated top": 3}, "layers": 11}, "how_steps_are_given": "Each functional's list is the reaction energy and the barrier (electronic, in eV), and log10 of the rate constant per second at 200, 300 and 400 °C. All are for the bare face, and count from reactants that lie apart, so crowding changes them. A rate is the constant times each reactant's coverage, and a landing's is for one site at its dose's pressure. The bonds and the prefactor are rev-vdW-DF2's, and the prefactor goes with the electronic barrier at 300 °C. The lists of fastest steps rank only scissions, chosen transfers and desorption, and not additions or most other reverse steps, which may be faster.", "cycle": {"simulation": "rev-vdW-DF2's at 275 °C", "outcome": "self-limited growth", "its last cycle's balance for each Ru atom, to two figures, without traces but with side reactions, which an endless supply of gas can make huge": "Ru(acac)3(g) + 1.1e+07 O3(g) → Ru(s) + 9.8 CO2(g) + 5.2 CO(g) + 2.1 H2(g) + 1.7e+07 O2(g) + 8.4 H2O(g)", "route": "One closed route along that cycle's net flows, for one unit of Ru. Others run beside it, so its net reaction needn't be the balance. On balance this route takes up no H2.", "net": {"reaction": "Ru(acac)3(g) + 23/2 O3(g) → Ru(s) + 15 CO2(g) + 21/2 H2O(g)", "electronic energy, and free energy at 200, 300 and 400 °C with each gas at 1 bar, in eV": {"rev-vdW-DF2": [-86.08, -94.47, -96.28, -98.05], "r²SCAN+rVV10": [-90.51, -98.89, -100.7, -102.48], "optB88-vdW": [-86.3, -94.69, -96.5, -98.27], "RPBE": [-88.16, -96.54, -98.35, -100.13]}, "agreement": "The functionals agree on the sign at 300 °C, where they differ by up to 4.42 eV, or 5% of its mean size.", "by_other_methods": {"about": "Enthalpy at 298 K, partly from measurement. The gases and the solid's free atoms are in each method, in Gaussians, with rev-vdW-DF2's vibrations. The atoms condense by their elements' measured enthalpies of sublimation (CRC Handbook, 2000), and a compound forms from its elements in rev-vdW-DF2. It has no spin–orbit coupling, whose lowering of a heavy atom would put deposition further downhill. No rate or simulation uses it. Against the tabulated enthalpies of 12 reductions of gaseous halides and oxides by H₂, the mean absolute error was 0.46 eV (20% of the mean size) in ωB97M-V, 0.55 (23%) in ωB97M(2) and 0.35 (15%) in CCSD(T). So ωB97M-V missed our pass mark (0.5 eV and 15%). On the 26 reactions by which the slabs' methods were checked, the mean absolute error was 0.72 eV (21% of the mean size) in ωB97M-V, 0.85 (25%) in ωB97M(2) and 0.32 (9.4%) in CCSD(T). On the 3 that burn ligands, the mean absolute error was 1.68 eV (2.7% of the mean size) in ωB97M-V, 1.68 (2.7%) in ωB97M(2) and 0.32 (2.1%) in CCSD(T) (on the 1 that gave a value). No scored case had Rh or Ir.", "enthalpy_at_25_°C_eV": {"ωB97M-V": -96.47, "ωB97M(2)": -96.19}}}, "doses": [{"dose": "Ru(acac)3", "sum": "Ru(acac)3(g) → Ru(s) + CHCC* + 6 CCO* + 10 H2(g)", "steps": [{"step": "Ru(acac)3(g) → Ru(acac)3*", "rev-vdW-DF2": [-5.55, 0.0, 3.6, 3.6, 3.5], "r²SCAN+rVV10": [-6.45, 0.0, 3.6, 3.6, 3.5], "optB88-vdW": [-5.32, 0.0, 3.6, 3.6, 3.5], "RPBE": [-0.76, 0.0, 1.8, 0.2, -0.9]}, {"step": "Ru(acac)3* → Ru(CH3C(O)CHC(CH2)O)(acac)2* + H*", "rev-vdW-DF2": [-0.68, 0.08, 12.5, 12.6, 12.6], "r²SCAN+rVV10": [-0.75, 0.09, 12.4, 12.5, 12.5], "optB88-vdW": [-0.67, 0.11, 12.2, 12.3, 12.4], "RPBE": [-0.65, 0.13, 12.0, 12.1, 12.2], "bonds_at_the_saddle": "C–H 1.44 Å", "log10_prefactor": 13.3}, {"step": "Ru(CH3C(O)CHC(CH2)O)(acac)2* → Ru(acac)2* + CH3C(O)CHC(CH2)O*", "rev-vdW-DF2": [-0.72, 1.1, 2.3, 4.3, 5.7], "r²SCAN+rVV10": [-0.7, 1.15, 1.7, 3.9, 5.4], "optB88-vdW": [-0.5, 1.1, 2.3, 4.3, 5.7], "RPBE": [-0.28, 0.94, 4.0, 5.7, 7.0], "bonds_at_the_saddle": "Ru–O 2.45 Å", "log10_prefactor": 14.0}, {"step": "Ru(acac)2* → Ru(CH3C(O)CHC(CH2)O)(acac)* + H*", "rev-vdW-DF2": [-0.72, 0.08, 12.0, 12.0, 12.0], "r²SCAN+rVV10": [-0.94, 0.0, 13.0, 13.1, 13.1], "optB88-vdW": [-0.67, 0.16, 11.2, 11.3, 11.4], "RPBE": [-0.39, 0.41, 8.5, 9.1, 9.5], "bonds_at_the_saddle": "C–H 1.41 Å", "log10_prefactor": 12.7}, {"step": "Ru(CH3C(O)CHC(CH2)O)(acac)* → Ru(acac)* + CH3C(O)CHC(CH2)O*", "rev-vdW-DF2": [-0.5, 1.49, 0.1, 2.8, 4.7], "r²SCAN+rVV10": [-0.37, 1.6, -1.1, 1.8, 3.8], "optB88-vdW": [-0.53, 1.46, 0.3, 3.0, 4.9], "RPBE": [-0.89, 1.07, 4.5, 6.4, 7.8], "bonds_at_the_saddle": "Ru–O 2.93 Å", "log10_prefactor": 15.8}, {"step": "Ru(acac)* → Ru(CH3C(O)CHC(CH2)O)* + H*", "rev-vdW-DF2": [-0.56, 0.2, 11.9, 12.1, 12.2], "r²SCAN+rVV10": [-0.67, 0.14, 12.6, 12.7, 12.7], "optB88-vdW": [-0.4, 0.34, 10.5, 10.9, 11.2], "RPBE": [-0.41, 0.31, 10.8, 11.1, 11.4], "bonds_at_the_saddle": "C–H 1.49 Å", "log10_prefactor": 13.9}, {"step": "Ru(CH3C(O)CHC(CH2)O)* → Ru* + CH3C(O)CHC(CH2)O*", "rev-vdW-DF2": [-0.29, 0.74, 5.7, 7.0, 7.9], "r²SCAN+rVV10": [-0.27, 0.74, 5.7, 7.0, 7.9], "optB88-vdW": [-0.32, 0.74, 5.8, 7.1, 8.0], "RPBE": [-0.18, 0.8, 5.1, 6.5, 7.5], "bonds_at_the_saddle": "Ru–O 2.81 Å", "log10_prefactor": 13.5}, {"step": "CH3C(O)CHC(CH2)O* → CH2C(O)CHC(CH2)O* + H*", "times": "3", "rev-vdW-DF2": [-0.51, 0.26, 11.1, 11.4, 11.6], "r²SCAN+rVV10": [-0.65, 0.2, 11.8, 12.0, 12.1], "optB88-vdW": [-0.42, 0.36, 10.1, 10.6, 10.9], "RPBE": [-0.29, 0.44, 9.2, 9.8, 10.3], "bonds_at_the_saddle": "C–H 1.43 Å", "log10_prefactor": 13.7}, {"step": "CH2C(O)CHC(CH2)O* → CH2C(O)CHC(CH)O* + H*", "times": "3", "rev-vdW-DF2": [0.13, 0.85, 5.8, 7.1, 8.1], "r²SCAN+rVV10": [0.07, 0.87, 5.7, 7.0, 8.0], "optB88-vdW": [0.28, 0.98, 4.5, 6.0, 7.1], "RPBE": [0.34, 1.03, 3.9, 5.5, 6.7], "bonds_at_the_saddle": "C–H 1.60 Å", "log10_prefactor": 14.6}, {"step": "CH2C(O)CHC(CH)O* → CH2C(O)CHC(C)O* + H*", "times": "3", "rev-vdW-DF2": [-0.41, 0.46, 9.4, 10.2, 10.7], "r²SCAN+rVV10": [-0.53, 0.46, 9.4, 10.1, 10.6], "optB88-vdW": [-0.31, 0.49, 9.1, 9.9, 10.4], "RPBE": [-0.37, 0.21, 12.1, 12.3, 12.5], "bonds_at_the_saddle": "C–H 1.53 Å", "log10_prefactor": 14.2}, {"step": "CH2C(O)CHC(C)O* → CH2C(CH)O* + CCO*", "times": "3", "rev-vdW-DF2": [0.07, 1.1, 3.1, 5.1, 6.5], "r²SCAN+rVV10": [0.18, 1.29, 1.1, 3.4, 5.1], "optB88-vdW": [-0.02, 1.06, 3.5, 5.4, 6.8], "RPBE": [-0.39, 0.83, 6.0, 7.5, 8.6], "bonds_at_the_saddle": "C–C 2.11 Å", "log10_prefactor": 14.8}, {"step": "CH2C(CH)O* → CH2C(C)O* + H*", "times": "3", "rev-vdW-DF2": [-0.49, 0.4, 10.2, 10.8, 11.2], "r²SCAN+rVV10": [-0.64, 0.34, 10.8, 11.3, 11.6], "optB88-vdW": [-0.34, 0.51, 9.0, 9.8, 10.3], "RPBE": [-0.38, 0.38, 10.4, 11.0, 11.4], "bonds_at_the_saddle": "C–H 1.48 Å", "log10_prefactor": 14.3}, {"step": "CH2C(C)O* → CCO* + CH2*", "times": "3", "rev-vdW-DF2": [-0.26, 0.67, 7.8, 9.0, 9.8], "r²SCAN+rVV10": [-0.2, 0.8, 6.5, 7.8, 8.8], "optB88-vdW": [-0.26, 0.69, 7.6, 8.8, 9.6], "RPBE": [-0.56, 0.44, 10.3, 11.0, 11.5], "bonds_at_the_saddle": "C–C 1.96 Å", "log10_prefactor": 14.9}, {"step": "CH2* → CH* + H*", "times": "3", "rev-vdW-DF2": [-0.92, 0.11, 12.5, 12.6, 12.7], "r²SCAN+rVV10": [-1.02, 0.1, 12.6, 12.7, 12.8], "optB88-vdW": [-0.86, 0.16, 12.0, 12.2, 12.3], "RPBE": [-0.84, 0.17, 11.9, 12.1, 12.2], "bonds_at_the_saddle": "C–H 1.45 Å", "log10_prefactor": 13.6}, {"step": "CH* → C* + H*", "times": "2", "rev-vdW-DF2": [-0.12, 0.9, 5.1, 6.6, 7.6], "r²SCAN+rVV10": [-0.23, 0.88, 5.3, 6.8, 7.8], "optB88-vdW": [-0.03, 1.01, 4.0, 5.7, 6.8], "RPBE": [-0.03, 0.97, 4.4, 6.0, 7.1], "bonds_at_the_saddle": "C–H 1.47 Å", "log10_prefactor": 14.5}, {"step": "CH* + C* → CHC*", "rev-vdW-DF2": [1.05, 1.58, -3.8, -0.8, 1.3], "r²SCAN+rVV10": [1.2, 1.72, -5.2, -2.0, 0.2], "optB88-vdW": [0.97, 1.55, -3.5, -0.6, 1.4], "RPBE": [0.96, 1.52, -3.1, -0.3, 1.7], "bonds_at_the_saddle": "C–C 1.92 Å", "log10_prefactor": 13.1}, {"step": "CHC* + C* → CHCC*", "rev-vdW-DF2": [0.85, 1.76, -5.8, -2.5, -0.2], "r²SCAN+rVV10": [0.99, 1.86, -6.8, -3.3, -0.9], "optB88-vdW": [0.73, 1.76, -5.8, -2.5, -0.2], "RPBE": [0.79, 1.75, -5.6, -2.3, -0.1], "bonds_at_the_saddle": "C–C 1.82 Å", "log10_prefactor": 13.0}, {"step": "2 H* → H2*, with no saddle by assumption", "times": "10", "note": "Many starts of H2* fell apart as they relaxed on the learned potential PET-MAD, so the simulation lets it split and rejoin with no saddle, beside any path that has one. DFT didn't test that.", "reaction_energy_eV": {"rev-vdW-DF2": 0.81, "r²SCAN+rVV10": 0.92, "optB88-vdW": 0.74, "RPBE": 0.74}}, {"step": "H2* → H2(g)", "times": "10", "rev-vdW-DF2": [0.53, 0.53, 9.0, 9.9, 10.5], "r²SCAN+rVV10": [0.68, 0.68, 7.4, 8.6, 9.4], "optB88-vdW": [0.47, 0.47, 9.6, 10.4, 10.9], "RPBE": [0.32, 0.32, 11.3, 11.8, 12.1], "log10_prefactor": 14.6}, {"step": "Ru* → Ru(s)", "reaction_energy_eV": {"rev-vdW-DF2": -0.82, "r²SCAN+rVV10": -0.86, "optB88-vdW": -0.75, "RPBE": -0.7}}]}, {"dose": "O3", "sum": "23/2 O3(g) + CHCC* + 6 CCO* → 15 CO2(g) + 1/2 H2O(g) + 10 O*", "steps": [{"step": "O3(g) → 3 O*", "times": "23/2", "note": "No minimum was found for O3*, whose pieces stand for it.", "rev-vdW-DF2": [-10.74, 0.0, 5.1, 5.0, 5.0], "r²SCAN+rVV10": [-11.52, 0.0, 5.1, 5.0, 5.0], "optB88-vdW": [-10.78, 0.0, 5.1, 5.0, 5.0], "RPBE": [-9.54, 0.0, 5.1, 5.0, 5.0]}, {"step": "CHCC* → CHC* + C*", "rev-vdW-DF2": [-0.85, 0.91, 3.7, 5.3, 6.5], "r²SCAN+rVV10": [-0.99, 0.87, 4.2, 5.7, 6.8], "optB88-vdW": [-0.73, 1.04, 2.4, 4.3, 5.6], "RPBE": [-0.79, 0.96, 3.2, 4.9, 6.1], "bonds_at_the_saddle": "C–C 1.82 Å", "log10_prefactor": 13.4}, {"step": "CCO* → CO* + C*", "times": "6", "rev-vdW-DF2": [-0.98, 0.49, 8.1, 8.9, 9.5], "r²SCAN+rVV10": [-1.14, 0.44, 8.6, 9.3, 9.8], "optB88-vdW": [-0.84, 0.61, 6.8, 7.8, 8.6], "RPBE": [-0.78, 0.59, 7.0, 8.0, 8.7], "bonds_at_the_saddle": "C–C 1.67 Å", "log10_prefactor": 13.2}, {"step": "CHC* + O* → CHCO*", "rev-vdW-DF2": [0.94, 1.72, -5.5, -2.3, -0.1], "r²SCAN+rVV10": [0.98, 1.86, -7.0, -3.6, -1.1], "optB88-vdW": [0.91, 1.64, -4.6, -1.6, 0.6], "RPBE": [0.93, 1.72, -5.6, -2.4, -0.1], "bonds_at_the_saddle": "C–O 1.89 Å", "log10_prefactor": 12.8}, {"step": "CHCO* → CO* + CH*", "rev-vdW-DF2": [-1.21, 0.44, 8.9, 9.8, 10.3], "r²SCAN+rVV10": [-1.23, 0.53, 8.0, 9.0, 9.6], "optB88-vdW": [-1.2, 0.41, 9.2, 10.0, 10.5], "RPBE": [-1.37, 0.18, 11.7, 12.1, 12.3], "bonds_at_the_saddle": "C–C 1.73 Å", "log10_prefactor": 13.6}, {"step": "CH* + O* → HCO*", "rev-vdW-DF2": [1.33, 1.9, -7.3, -3.7, -1.2], "r²SCAN+rVV10": [1.44, 2.04, -8.8, -5.0, -2.3], "optB88-vdW": [1.26, 1.81, -6.4, -3.0, -0.6], "RPBE": [1.3, 1.89, -7.3, -3.7, -1.2], "bonds_at_the_saddle": "C–O 1.90 Å", "log10_prefactor": 12.9}, {"step": "HCO* → CO* + H*", "rev-vdW-DF2": [-0.67, 0.53, 9.0, 9.8, 10.4], "r²SCAN+rVV10": [-0.71, 0.48, 9.5, 10.3, 10.8], "optB88-vdW": [-0.6, 0.59, 8.3, 9.2, 9.9], "RPBE": [-0.81, 0.52, 9.1, 9.9, 10.5], "bonds_at_the_saddle": "C–H 1.49 Å", "log10_prefactor": 14.5}, {"step": "C* + O* → CO*", "times": "7", "rev-vdW-DF2": [0.78, 2.29, -10.9, -6.7, -3.7], "r²SCAN+rVV10": [0.95, 2.45, -12.6, -8.1, -4.9], "optB88-vdW": [0.69, 2.28, -10.8, -6.6, -3.6], "RPBE": [0.52, 2.25, -10.5, -6.4, -3.4], "bonds_at_the_saddle": "C–O 1.76 Å", "log10_prefactor": 13.4}, {"step": "CO* + O* → CO2*", "times": "15", "rev-vdW-DF2": [1.28, 1.52, -3.3, -0.5, 1.5], "r²SCAN+rVV10": [1.24, 1.58, -4.0, -1.0, 1.0], "optB88-vdW": [1.27, 1.46, -2.7, 0.1, 2.0], "RPBE": [1.4, 1.51, -3.2, -0.4, 1.6], "bonds_at_the_saddle": "C–O 1.68 Å", "log10_prefactor": 12.9}, {"step": "CO2* → CO2(g)", "times": "15", "rev-vdW-DF2": [0.86, 0.86, 7.4, 9.0, 10.1], "r²SCAN+rVV10": [1.14, 1.14, 4.4, 6.5, 8.0], "optB88-vdW": [0.79, 0.79, 8.1, 9.6, 10.6], "RPBE": [-0.15, 0.0, 13.0, 13.1, 13.1], "log10_prefactor": 16.5}, {"step": "H* + O* → OH*", "rev-vdW-DF2": [0.59, 1.33, -0.3, 2.1, 3.8], "r²SCAN+rVV10": [0.61, 1.43, -1.4, 1.2, 3.0], "optB88-vdW": [0.55, 1.32, -0.2, 2.1, 3.8], "RPBE": [0.6, 1.34, -0.4, 2.0, 3.7], "bonds_at_the_saddle": "O–H 1.35 Å", "log10_prefactor": 13.8}, {"step": "2 OH* → H2O* + O*", "times": "1/2", "rev-vdW-DF2": [0.23, 0.61, 6.4, 7.5, 8.3], "r²SCAN+rVV10": [0.36, 0.72, 5.2, 6.5, 7.4], "optB88-vdW": [0.21, 0.56, 6.9, 7.9, 8.6], "RPBE": [-0.07, 0.46, 8.0, 8.8, 9.4], "bonds_at_the_saddle": "O–H 1.05 Å, H–O 1.48 Å", "log10_prefactor": 12.8}, {"step": "H2O* → H2O(g)", "times": "1/2", "rev-vdW-DF2": [0.65, 0.65, 8.6, 9.6, 10.3], "r²SCAN+rVV10": [0.78, 0.78, 7.3, 8.5, 9.4], "optB88-vdW": [0.66, 0.66, 8.5, 9.6, 10.2], "RPBE": [0.26, 0.26, 12.8, 13.1, 13.1], "log10_prefactor": 15.4}]}, {"dose": "H2", "sum": "10 H2(g) + 10 O* → 10 H2O(g)", "steps": [{"step": "H2(g) → H2*", "times": "10", "rev-vdW-DF2": [-0.53, 0.0, 5.8, 5.7, 5.7], "r²SCAN+rVV10": [-0.68, 0.0, 5.8, 5.7, 5.7], "optB88-vdW": [-0.47, 0.0, 5.8, 5.7, 5.7], "RPBE": [-0.32, 0.0, 5.8, 5.7, 5.7]}, {"step": "H2* → 2 H*, with no saddle by assumption", "times": "10", "note": "Many starts of H2* fell apart as they relaxed on the learned potential PET-MAD, so the simulation lets it split and rejoin with no saddle, beside any path that has one. DFT didn't test that.", "reaction_energy_eV": {"rev-vdW-DF2": -0.81, "r²SCAN+rVV10": -0.92, "optB88-vdW": -0.74, "RPBE": -0.74}}, {"step": "H* + O* → OH*", "times": "20", "values": "as above"}, {"step": "2 OH* → H2O* + O*", "times": "10", "values": "as above"}, {"step": "H2O* → H2O(g)", "times": "10", "values": "as above"}]}]}, "competing_reactions": {"fastest_steps_of_each_reactant_and_ligand": {"Ru(acac)3*": [{"step": "Ru(acac)3* → Ru(CH3C(O)CHC(CH2)O)(acac)2* + H*", "values": "as above"}, {"step": "Ru(acac)3* → Ru(acac)2* + acac*", "rev-vdW-DF2": [-0.85, 0.5, 7.7, 8.7, 9.4], "r²SCAN+rVV10": [-0.81, 0.67, 5.9, 7.3, 8.2], "optB88-vdW": [-0.61, 0.43, 8.5, 9.3, 9.9], "RPBE": [-0.41, 0.28, 10.1, 10.7, 11.1], "bonds_at_the_saddle": "Ru–O 2.78 Å", "log10_prefactor": 13.1}, {"step": "Ru(acac)3* + O* → Ru(CH3C(O)CHC(CH2)O)(acac)2* + OH*", "rev-vdW-DF2": [-0.09, 0.98, 3.2, 4.9, 6.1], "r²SCAN+rVV10": [-0.14, 1.06, 2.3, 4.2, 5.5], "optB88-vdW": [-0.12, 0.91, 3.9, 5.4, 6.6], "RPBE": [-0.05, 0.9, 4.0, 5.5, 6.6], "bonds_at_the_saddle": "C–H 1.54 Å, H–O 1.13 Å", "log10_prefactor": 13.5}, {"step": "Ru(acac)3* → Ru(acac)3(g)", "rev-vdW-DF2": [5.55, 5.55, -36.2, -25.6, -18.3], "r²SCAN+rVV10": [6.45, 6.45, -45.9, -33.6, -25.0], "optB88-vdW": [5.32, 5.32, -33.7, -23.6, -16.5], "RPBE": [0.76, 0.76, 13.0, 13.1, 13.1], "log10_prefactor": 23.1}], "H2*": [{"step": "H2* → 2 H*", "rev-vdW-DF2": [-0.81, 0.03, 13.0, 13.1, 13.1], "r²SCAN+rVV10": [-0.92, 0.02, 13.0, 13.1, 13.1], "optB88-vdW": [-0.74, 0.05, 12.9, 12.9, 12.9], "RPBE": [-0.74, 0.04, 13.0, 13.0, 13.0], "bonds_at_the_saddle": "H–H 1.07 Å", "log10_prefactor": 13.3}, {"step": "H2* → H2(g)", "values": "as above"}], "acac*": [{"step": "acac* → CH3C(O)CHC(CH2)O* + H*", "rev-vdW-DF2": [-0.56, 0.14, 12.3, 12.4, 12.5], "r²SCAN+rVV10": [-0.64, 0.14, 12.3, 12.4, 12.5], "optB88-vdW": [-0.55, 0.17, 11.9, 12.1, 12.3], "RPBE": [-0.52, 0.17, 12.0, 12.2, 12.3], "bonds_at_the_saddle": "C–H 1.50 Å", "log10_prefactor": 13.7}, {"step": "acac* + O* → CH3C(O)CHC(CH2)O* + OH*", "rev-vdW-DF2": [0.03, 1.13, 2.1, 4.0, 5.4], "r²SCAN+rVV10": [-0.03, 1.2, 1.4, 3.4, 4.9], "optB88-vdW": [0.0, 1.15, 1.9, 3.8, 5.2], "RPBE": [0.08, 1.19, 1.4, 3.5, 4.9], "bonds_at_the_saddle": "C–H 1.41 Å, H–O 1.35 Å", "log10_prefactor": 14.0}]}, "the_precursor_alone": {"about": "One dose and purge of the precursor on the clean face at 400 °C, in rev-vdW-DF2's simulation.", "gases_given_off_less_taken_up_per_nm2": {"H2(g)": 14, "CO(g)": 9.1, "Ru(acac)3(g)": -1.5, "CO2(g)": 0.1}, "left_on_each_nm2": {"CHCC*": 4.1, "C*": 0.94, "C2*": 0.34}, "one_of_its_routes": "Ru(acac)3(g) → Ru(s) + 3 CHCC* + 6 CO(g) + 9 H2(g)", "steps": [{"step": "Ru(acac)3(g) → Ru(acac)3*", "values": "as above"}, {"step": "Ru(acac)3* → Ru(CH3C(O)CHC(CH2)O)(acac)2* + H*", "values": "as above"}, {"step": "Ru(CH3C(O)CHC(CH2)O)(acac)2* → Ru(acac)2* + CH3C(O)CHC(CH2)O*", "values": "as above"}, {"step": "Ru(acac)2* → Ru(CH3C(O)CHC(CH2)O)(acac)* + H*", "values": "as above"}, {"step": "Ru(CH3C(O)CHC(CH2)O)(acac)* → Ru(acac)* + CH3C(O)CHC(CH2)O*", "values": "as above"}, {"step": "Ru(acac)* → Ru(CH3C(O)CHC(CH2)O)* + H*", "values": "as above"}, {"step": "Ru(CH3C(O)CHC(CH2)O)* → Ru* + CH3C(O)CHC(CH2)O*", "values": "as above"}, {"step": "CH3C(O)CHC(CH2)O* → CH2C(O)CHC(CH2)O* + H*", "times": "3", "values": "as above"}, {"step": "CH2C(O)CHC(CH2)O* → CH2C(O)CHC(CH)O* + H*", "times": "3", "values": "as above"}, {"step": "CH2C(O)CHC(CH)O* → CH2C(O)CHC(C)O* + H*", "times": "3", "values": "as above"}, {"step": "CH2C(O)CHC(C)O* → CH2C(CH)O* + CCO*", "times": "3", "values": "as above"}, {"step": "CH2C(CH)O* → CH2C(C)O* + H*", "times": "3", "values": "as above"}, {"step": "CH2C(C)O* → CCO* + CH2*", "times": "3", "values": "as above"}, {"step": "CCO* → CO* + C*", "times": "6", "values": "as above"}, {"step": "CO* → CO(g)", "times": "6", "rev-vdW-DF2": [2.19, 2.19, -6.9, -2.9, -0.2], "r²SCAN+rVV10": [2.37, 2.37, -8.8, -4.5, -1.5], "optB88-vdW": [2.07, 2.07, -5.6, -1.8, 0.7], "RPBE": [1.63, 1.63, -0.9, 2.0, 4.0], "log10_prefactor": 16.3}, {"step": "CH2* → CH* + H*", "times": "3", "values": "as above"}, {"step": "CH* + C* → CHC*", "times": "3", "values": "as above"}, {"step": "CHC* + C* → CHCC*", "times": "3", "values": "as above"}, {"step": "2 H* → H2*, with no saddle by assumption", "times": "9", "values": "as above"}, {"step": "H2* → H2(g)", "times": "9", "values": "as above"}, {"step": "Ru* → Ru(s)", "values": "as above"}]}, "by_thermodynamics": {"about": "Each reactant's most favourable overall reaction by itself or with the film, whatever its rate, among the calculated solids and this network's gases, by rev-vdW-DF2's free energy at 300 °C.", "Ru(acac)3": {"reaction": "Ru(acac)3(g) → Ru(s) + 27/4 C(s) + 3 CO2(g) + 21/4 CH4(g)", "electronic energy, and free energy at 200, 300 and 400 °C with each gas at 1 bar, in eV": {"rev-vdW-DF2": [-4.47, -9.47, -10.4, -11.32], "r²SCAN+rVV10": [-4.12, -9.11, -10.05, -10.97], "optB88-vdW": [-4.3, -9.3, -10.24, -11.15], "RPBE": [-5.27, -10.27, -11.2, -12.12]}, "agreement": "The functionals agree on the sign at 300 °C, where they differ by up to 1.15 eV, or 11% of its mean size."}, "O3": {"reaction": "3/2 Ru(s) + O3(g) → 3/2 RuO2(s)", "electronic energy, and free energy at 200, 300 and 400 °C with each gas at 1 bar, in eV": {"rev-vdW-DF2": [-6.59, -5.51, -5.3, -5.09], "r²SCAN+rVV10": [-7.4, -6.32, -6.11, -5.9], "optB88-vdW": [-7.05, -5.96, -5.75, -5.54], "RPBE": [-5.23, -4.15, -3.94, -3.73]}, "agreement": "The functionals agree on the sign at 300 °C, where they differ by up to 2.17 eV, or 41% of its mean size."}, "H2": "none"}, "decomposition_in_the_gas": {"method": "Single points in Gaussian bases in our DFT code, on PBE0-D3(BJ) structures, for the single steps that a search with the learned potential OrbMol-v2 found likeliest. Saddles have transition-state theory's rates, and bonds that break without one a ceiling, from rejoining at every collision. The rates are for 10 Pa of the vapour in 100 Pa of N2, and are forward ones alone, so less is lost where the products rejoin. Surfaces, chains and routes of several steps aren't counted, and can be far faster. Against 5 measured rates of silanes' and aluminium alkyls' eliminations at high pressure, the rates were off by a mean factor of 18.1 in ωB97M-V, 19.8 in PBE0-D3(BJ) and 86.0 in r²SCAN-D4. As free-energy barriers, in ωB97M-V, 8 differences between them of over 0.2 eV (0.68 on average) were 29% off, and 100% had the right sign. So ωB97M-V missed our pass mark (tenfold, with differences under 50% off and 85% right in sign). No transition metal's rate was checked, nor the slowing at low pressure. These rates aren't in the simulation.", "Ru(acac)3": {"fastest_at_400_°C": "Ru(acac)3 → Ru(CH3C(O)CHCO)(acac)2 + CH3", "log10 of a ceiling on the calculated channels' forward rate per second at 200, 300 and 400 °C": {"ωB97M-V": [-11.2, -6.0, -2.2], "PBE0-D3(BJ)": [-10.8, -5.5, -1.7], "r²SCAN-D4": [-7.6, -3.1, 0.1], "ωB97M(2)": [-9.3, -4.5, -1.1]}}, "O3": {"fastest_at_400_°C": "O3 → O2 + O", "log10 of a ceiling on the calculated channels' forward rate per second at 200, 300 and 400 °C": {"ωB97M-V": [0.5, 1.8, 2.7], "PBE0-D3(BJ)": [0.5, 1.8, 2.7], "r²SCAN-D4": [-1.4, 0.2, 1.4], "ωB97M(2)": [0.3, 1.6, 2.5], "CCSD(T)": [-1.6, 0.1, 1.3]}}, "H2": {"fastest_at_400_°C": "H2 → 2 H", "log10 of a ceiling on the calculated channels' forward rate per second at 200, 300 and 400 °C": {"ωB97M-V": [-39.8, -31.6, -25.8], "PBE0-D3(BJ)": [-38.0, -30.1, -24.5], "r²SCAN-D4": [-39.4, -31.3, -25.6], "ωB97M(2)": [-39.8, -31.6, -25.8], "CCSD(T)": [-40.2, -31.9, -26.1]}}}}, "simulated_growth": {"about": "Simulated every 25 °C. Growth is the metal's atoms a nm² in the last cycle, and counts from 0.15. It's unlimited, as in chemical vapour deposition, if it's over 30 or if a dose of the precursor by itself still deposits over a quarter as much after 200 to 1,900 s of it, on the shared steps, which lack any traps or routes that this cycle's add. That deposit may then still be changing, by tenfold or more. What one reactant deposits otherwise is named at about that share, and etching is a net loss of the metal. Such rates assume an endless supply of gas. Self-limited growth needn't be saturated, since the cycle may clear the residues that stop a reactant by itself. A window is where growth is self-limited, the metal's share of the deposit is within 9 at.% of the film's, the precursor doesn't go on depositing with its residues, and no foreign solid is named. One is named only if it's favoured at the end of every dose (in unlimited growth, of the precursor's), among the elements and the incomplete set of compounds, nearly all binary, that were calculated. The face also has to hold over one atom a nm² of each of its foreign elements, even if only in whole ligands, so a solid may be favoured within a window too. Of several, the one that gains most for each of its atoms is named, though another may be more stable. All four functionals put every checked deposition from a halide, a carbonyl or RuO4 too far uphill, by about half of its enthalpy's mean size, so a lack of growth, or etching, may be false even where they agree.", "doubt": "As the precursor lands, a ligand already lets go of much of its hold on the metal, so its binding includes that, and its first barriers aren't those of the whole molecule. Whether a search finds such a form is partly chance, and can make similar precursors' binding differ by over 2 eV. The precursor's carbon has no sink in the model's main runs, so any that stays shuts the face, and limits the growth by assumption. A lack of deposition by the precursor alone, or a window's upper end, is therefore no sign that it's stable. In the other limit, if its carbon can also become graphite with no barrier, which may be too easy, the precursor alone first goes on depositing at 175 °C in rev-vdW-DF2. Only bare C atoms and chains become graphite, so any other fragments can jam the face, and delay that by over 100 K. RuO3 leaves as fast as its vapour pressure in the model allows at 650 °C in r²SCAN+rVV10. That rate is an upper bound, and the pressure can be several powers of ten off, so any etching, onset or end of growth there is unsure. Up to 400 °C the film is etched as RuO4 in only some functionals (350 to 400 °C in RPBE), so that may be their error. Near or below the simulated amounts of O*, DFT's layers rebuild the face or react, so their saturation is unsure, and a real face may go on reacting.", "rev-vdW-DF2": {"outcomes": {"50 to 125 °C": "no growth of Ru", "150 to 600 °C": "self-limited growth", "625 to 650 °C": "etching"}, "°C": [100, 150, 200, 250, 300, 350, 400], "Ru in a cycle": [0, 0.42, 1.1, 1.3, 1.5, 1.6, 1.7], "Ru from the precursor alone, with no sink for its carbon": [0, 0.0075, 0.0053, 0, 0, 0, 0], "Ru from the precursor alone, if its residues can form solids, and its carbon graphite, with no barrier": [0, 0.069, 2.0, 38, 460, 3300, 20000], "C left in broken ligands by its first dose": [8.0, 9.6, 17, 16, 15, 15, 14], "at_125_°C_where_the_cycles_give_no_growth": {"left_on_each_nm2": {"O*": 4.8, "H*": 3.8, "Ru(CH3C(O)CHC(CH2)O)(acac)*": 1.1, "C*": 0.23}, "most_limiting_step": "Ru(CH3C(O)CHC(CH2)O)(acac)* → Ru(acac)* + CH3C(O)CHC(CH2)O*, in the dose and purge of O3. Its barrier on the bare face is 1.49 eV. Made ten times faster both ways, it raises the growth a few cycles later from 0.06 to 0.37, the most of 32 tried that pile up no residue. Over the last 20 of 200 more cycles the mean growth is 0.37 with that haste, and 0.06 without."}}, "r²SCAN+rVV10": {"outcomes": {"50 to 150 °C": "no growth of Ru", "175 to 650 °C": "self-limited growth"}, "°C": [100, 150, 200, 250, 300, 350, 400], "Ru in a cycle": [0, 0.036, 0.74, 1.2, 1.3, 1.4, 1.5], "Ru from the precursor alone, with no sink for its carbon": [0, 0, 0, 0, 0, 0, 0], "Ru from the precursor alone, if its residues can form solids, and its carbon graphite, with no barrier": [0, 0.0056, 0.33, 5.3, 81, 720, 4800], "C left in broken ligands by its first dose": [6.1, 9.1, 11, 17, 14, 16, 15], "at_150_°C_where_the_cycles_give_no_growth": {"left_on_each_nm2": {"H*": 5.9, "O*": 4.0, "Ru(CH3C(O)CHC(CH2)O)(acac)*": 1.2, "C*": 0.16}, "most_limiting_step": "Ru(CH3C(O)CHC(CH2)O)(acac)* → Ru(acac)* + CH3C(O)CHC(CH2)O*, in the dose and purge of O3. Its barrier on the bare face is 1.60 eV. Made ten times faster both ways, it raises the growth a few cycles later from 0.036 to 0.26, the most of 34 tried that pile up no residue. Over the last 20 of 200 more cycles the mean growth is 0.26 with that haste, and 0.036 without."}}, "optB88-vdW": {"outcomes": {"50 to 125 °C": "no growth of Ru", "150 to 600 °C": "self-limited growth", "625 to 650 °C": "etching"}, "°C": [100, 150, 200, 250, 300, 350, 400], "Ru in a cycle": [0.0086, 0.58, 1.1, 1.3, 1.6, 1.7, 1.8], "Ru from the precursor alone, with no sink for its carbon": [0, 0, 0.0063, 0, 0, 0, 0], "Ru from the precursor alone, if its residues can form solids, and its carbon graphite, with no barrier": [0, 0.14, 2.0, 29, 380, 1600, 7700], "C left in broken ligands by its first dose": [8.0, 10, 17, 16, 16, 15, 15], "at_125_°C_where_the_cycles_give_no_growth": {"left_on_each_nm2": {"O*": 4.8, "H*": 1.1, "Ru(CH3C(O)CHC(CH2)O)(acac)*": 1.0, "C*": 0.42}, "most_limiting_step": "Ru(CH3C(O)CHC(CH2)O)(acac)* → Ru(acac)* + CH3C(O)CHC(CH2)O*, in the dose and purge of O3. Its barrier on the bare face is 1.46 eV. Made ten times faster both ways, it raises the growth a few cycles later from 0.12 to 0.54, the most of 33 tried that pile up no residue. Over the last 20 of 200 more cycles the mean growth is 0.54 with that haste, and 0.12 without."}}, "RPBE": {"outcomes": {"50 to 100 °C": "no growth of Ru", "125 to 150 °C": "self-limited growth", "175 to 325 °C": "no growth of Ru", "350 to 650 °C": "etching"}, "°C": [100, 150, 200, 250, 300, 350, 400], "Ru in a cycle": [0.14, 0.17, 0.13, 0.14, -0.087, -0.2, -0.34], "Ru from the precursor alone, with no sink for its carbon": [0, 0, 0, 0, 0, 0, 0], "Ru from the precursor alone, if its residues can form solids, and its carbon graphite, with no barrier": [0, 0, 0, 0, 0, 0, 0], "C left in broken ligands by its first dose": [4.8, 2.5, 1.2, 1.2, 1.2, 1.2, 1.1], "at_100_°C_where_the_cycles_give_no_growth": {"left_on_each_nm2": {"O*": 6.4, "C*": 0.85, "H*": 0.17}, "most_limiting_step": "C* + O* → CO*, in the dose and purge of O3. Its barrier on the bare face is 2.25 eV. Made ten times faster both ways, it raises the growth a few cycles later from 0.14 to 0.32, the most of 28 tried that pile up no residue. Over the last 20 of 200 more cycles the mean growth is 0.32 with that haste, and 0.14 without."}}, "rev-vdW-DF2, if every adsorbate crowds every other": {"50 °C": "no growth of Ru, with solid RuO2 favoured", "75 to 275 °C": "no growth of Ru, with solid C favoured", "300 to 350 °C": "self-limited growth, with solid C favoured", "375 to 600 °C": "self-limited growth", "625 to 650 °C": "etching"}}, "one_simulated_cycle": {"about": "Cycle 3 of rev-vdW-DF2's simulation at 275 °C, on each nm². Only the largest amounts are given.", "doses": [{"dose": "Ru(acac)3", "gases_given_off_less_taken_up": {"H2(g)": 13, "CO(g)": 7.5, "Ru(acac)3(g)": -1.4, "CO2(g)": 0.013}, "left_after_its_purge": {"CHCC*": 4.1, "O*": 4.1, "C*": 0.91, "CCO*": 0.4}}, {"dose": "O3", "gases_given_off_less_taken_up": {"O2(g)": 24000000, "O3(g)": -16000000, "CO2(g)": 14, "H2O(g)": 2.1, "H2(g)": 0.018}, "left_after_its_purge": {"O*": 13}}, {"dose": "H2", "gases_given_off_less_taken_up": {"H2(g)": -10, "H2O(g)": 10}, "left_after_its_purge": {"O*": 3.3}}]}, "simulated_window_up_to_400_°C": {"rev-vdW-DF2": "150 to 400 °C", "r²SCAN+rVV10": "175 to 400 °C", "optB88-vdW": "150 to 400 °C", "RPBE": "125 to 150 °C", "agreement": "All have one, but no temperature is in all of them.", "rev-vdW-DF2, if every adsorbate crowds every other": "375 to 400 °C", "what the precursor's own deposition leaves of each window if its carbon can also become graphite with no barrier": {"rev-vdW-DF2": "150 °C", "r²SCAN+rVV10": "175 °C", "optB88-vdW": "150 °C", "RPBE": "125 to 150 °C"}, "caveat": "Within rev-vdW-DF2's window, a long dose of the precursor by itself favours solid C. It might go on decomposing on that solid, which the model can't show, so a real window may end far lower.", "solids_within_a_cycle": "At 275 °C rev-vdW-DF2 favours solid C after Ru(acac)3, by 0.56 eV an atom; and RuO2 after O3, by 0.73 eV an atom. The model keeps such atoms on top, for another dose to remove, so a real film may be less pure, or that solid."}}